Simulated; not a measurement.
{"series": "Core levels of the products of the adsorption of the compounds MF6 on bare AlN(10-10)", "what_changes": "the central atom M", "about": "These values are gathered from the members' own records, and the series may have further members that aren't given here. A pair of members is compared in the methods that have both. The methods disagree on it if two put it in opposite orders, each by more than any stated margin, and it's otherwise too close to tell if one is within that margin. Signs are counted likewise. A percentage is null where the mean size is within the margin. Agreement between methods doesn't show that they're right.", "quantities": [{"quantity": "shift of the named atom's line from the free molecule's, in eV", "methods_and_checks": ["Plane-wave PAW DFT in VASP 6.6.1, as the difference of total energies with and without a core hole, corrected on a surface for the hole's periodic images. Each functional takes the same structure, which r²SCAN+rVV10 in our DFT code relaxed, mostly from a learned potential's proposal. Each element's binding energies are tied to one measured line, so the functionals' agreement on their size shows little, and it's their changes between members that test them. The runs have a frozen core, and on our test molecules r²SCAN's 2p shifts of Al, Si, P and S were on average 6 to 7% larger than all-electron PySCF's, by up to 0.6 eV, and some metals' were off by as large a share or more. A small shift whose initial- and final-state parts nearly cancel can be off by a larger one. A member with unlike atoms of an element gives the sort that its note names. Unless the quantity names an element, that atom can be of another element from one member to the next, as the one that binds comes first. Outside metals each face has its own zero, its vacuum level, so a change of binding energy between faces includes that of their potentials, and spectra wouldn't show it as it stands. Members can differ in their site and coverage, and their own records have the known errors."], "members": [{"member": "SF6", "note": "2p3/2 of S in F3S, bonded to 3 F, and to N of the surface; counted from free SF6's S bonded to 6 F; its own record has a doubt; its sort is unchecked against measurements. Its energy was slow to settle, probably as electrons drifted into a level that the hole pulls down, so every functional's value may include some or all of that transfer.", "r²SCAN": -3.42, "HSE06": -3.24, "PBEsol": -3.5}, {"member": "WF6", "note": "4f7/2 of W in F4W, bonded to 4 F, and to 2 N of the surface; counted from free WF6's W bonded to 6 F; its own record has a doubt; its sort is unchecked against measurements. Its energy was slow to settle, probably as electrons drifted into a level that the hole pulls down, so every functional's value may include some or all of that transfer.", "r²SCAN": -5.79, "HSE06": -6.11, "PBEsol": -5.47}], "agreement": {"margin": 0.1, "all methods": {"on_each_member's_sign": {"agree": 2, "disagree": 0}, "on_each_pair's_order": {"agree": 1, "disagree": 0}}, "HSE06 against r²SCAN": {"on_each_member's_sign": {"agree": 2, "disagree": 0}, "on_each_pair's_order": {"agree": 1, "disagree": 0}, "mean_difference": -0.07, "mean_absolute_difference_as_percent_of_the_mean_size": 5.4, "mean_absolute_difference_in_changes_between_members_as_percent_of_their_mean_size": 21.1}, "PBEsol against r²SCAN": {"on_each_member's_sign": {"agree": 2, "disagree": 0}, "on_each_pair's_order": {"agree": 1, "disagree": 0}, "mean_difference": 0.12, "mean_absolute_difference_as_percent_of_the_mean_size": 4.3, "mean_absolute_difference_in_changes_between_members_as_percent_of_their_mean_size": 16.9}}}, {"quantity": "F 1s binding energy from the clean face's vacuum level, in eV", "methods_and_checks": ["Plane-wave PAW DFT in VASP 6.6.1, as the difference of total energies with and without a core hole, corrected on a surface for the hole's periodic images. Each functional takes the same structure, which r²SCAN+rVV10 in our DFT code relaxed, mostly from a learned potential's proposal. Each element's binding energies are tied to one measured line, so the functionals' agreement on their size shows little, and it's their changes between members that test them. The runs have a frozen core, and on our test molecules r²SCAN's 2p shifts of Al, Si, P and S were on average 6 to 7% larger than all-electron PySCF's, by up to 0.6 eV, and some metals' were off by as large a share or more. A small shift whose initial- and final-state parts nearly cancel can be off by a larger one. A member with unlike atoms of an element gives the sort that its note names. Unless the quantity names an element, that atom can be of another element from one member to the next, as the one that binds comes first. Outside metals each face has its own zero, its vacuum level, so a change of binding energy between faces includes that of their potentials, and spectra wouldn't show it as it stands. Members can differ in their site and coverage, and their own records have the known errors."], "members": [{"member": "SF6", "note": "1s of F, bonded to Al of the surface; the mean of 1 at 688.70 and 2 at 689.78 in r²SCAN; its sort is unchecked against measurements", "r²SCAN": 689.42, "HSE06": 689.28, "PBEsol": 689.43}, {"member": "MoF6", "note": "1s of F in F4Mo, bonded to Mo, and to Al of the surface; the mean of 1 at 690.39 and 2 at 690.68 in r²SCAN; its own record has a doubt; its sort is unchecked against measurements. At least one line's energy was slow to settle, probably as electrons drifted into a level that the hole pulls down, so every functional's value may include some or all of that transfer.", "r²SCAN": 690.58, "HSE06": 690.54, "PBEsol": 690.57}, {"member": "WF6", "note": "1s of F in F4W, bonded to W, and to Al of the surface; its sort is unchecked against measurements", "r²SCAN": 690.64, "HSE06": 690.5, "PBEsol": 690.62}], "agreement": {"margin": 0.1, "all methods": {"on_each_member's_sign": {"agree": 3, "disagree": 0}, "on_each_pair's_order": {"agree": 2, "disagree": 0, "too_close_to_tell": 1}}, "HSE06 against r²SCAN": {"on_each_member's_sign": {"agree": 3, "disagree": 0}, "on_each_pair's_order": {"agree": 2, "disagree": 0, "too_close_to_tell": 1}, "mean_difference": -0.107, "mean_absolute_difference_as_percent_of_the_mean_size": 0.0, "mean_absolute_difference_in_changes_between_members_as_percent_of_their_mean_size": 8.2}, "PBEsol against r²SCAN": {"on_each_member's_sign": {"agree": 3, "disagree": 0}, "on_each_pair's_order": {"agree": 2, "disagree": 0, "too_close_to_tell": 1}, "mean_difference": -0.00667, "mean_absolute_difference_as_percent_of_the_mean_size": 0.0, "mean_absolute_difference_in_changes_between_members_as_percent_of_their_mean_size": 2.5}}}, {"quantity": "shift from the substrate's own line, of a surface atom that the species has changed, in eV", "methods_and_checks": ["Plane-wave PAW DFT in VASP 6.6.1, as the difference of total energies with and without a core hole, corrected on a surface for the hole's periodic images. Each functional takes the same structure, which r²SCAN+rVV10 in our DFT code relaxed, mostly from a learned potential's proposal. Each element's binding energies are tied to one measured line, so the functionals' agreement on their size shows little, and it's their changes between members that test them. The runs have a frozen core, and on our test molecules r²SCAN's 2p shifts of Al, Si, P and S were on average 6 to 7% larger than all-electron PySCF's, by up to 0.6 eV, and some metals' were off by as large a share or more. A small shift whose initial- and final-state parts nearly cancel can be off by a larger one. A member with unlike atoms of an element gives the sort that its note names. Unless the quantity names an element, that atom can be of another element from one member to the next, as the one that binds comes first. Outside metals each face has its own zero, its vacuum level, so a change of binding energy between faces includes that of their potentials, and spectra wouldn't show it as it stands. Members can differ in their site and coverage, and their own records have the known errors."], "members": [{"member": "SF6", "note": "2p3/2 of surface Al bonded to 3 N, and to F of the species; the mean of 1 at -0.02 and 2 at 0.85 in r²SCAN; its sort is unchecked against measurements", "r²SCAN": 0.56, "HSE06": 0.59, "PBEsol": 0.52}, {"member": "MoF6", "note": "2p3/2 of surface Al bonded to 3 N, and to F of the species; the mean of 1 at -0.20 and 4 at 0.57 in r²SCAN; its sort is unchecked against measurements", "r²SCAN": 0.42, "HSE06": 0.45, "PBEsol": 0.4}, {"member": "WF6", "note": "2p3/2 of surface Al bonded to 3 N, and to F of the species; the mean of 2 at 0.60 and 2 at 0.98 in r²SCAN; its sort is unchecked against measurements", "r²SCAN": 0.79, "HSE06": 0.82, "PBEsol": 0.75}], "agreement": {"margin": 0.1, "all methods": {"on_each_member's_sign": {"agree": 3, "disagree": 0}, "on_each_pair's_order": {"agree": 3, "disagree": 0}}, "HSE06 against r²SCAN": {"on_each_member's_sign": {"agree": 3, "disagree": 0}, "on_each_pair's_order": {"agree": 3, "disagree": 0}, "mean_difference": 0.03, "mean_absolute_difference_as_percent_of_the_mean_size": 5.1, "mean_absolute_difference_in_changes_between_members_as_percent_of_their_mean_size": 0.0}, "PBEsol against r²SCAN": {"on_each_member's_sign": {"agree": 3, "disagree": 0}, "on_each_pair's_order": {"agree": 3, "disagree": 0}, "mean_difference": -0.0333, "mean_absolute_difference_as_percent_of_the_mean_size": 5.6, "mean_absolute_difference_in_changes_between_members_as_percent_of_their_mean_size": 5.4}}}]}